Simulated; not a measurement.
{"formula": "BaIn2Te2S2", "space_group": "Cccm", "property": "surface energy and band edges", "of": {"face": "(0 1 1)", "termination": "Te, with S at 0.17 Å beneath it as cut"}, "method": {"name": "r²SCAN+rVV10 on a slab, with HSE06 for the band edges that are marked so", "program": "dft", "known_error": "In our tests on ten faces, ionisation energies were on average 0.4 eV off in HSE06 and 0.8 in r²SCAN, and up to 1.1 and 1.7 too low (MgO), and seven faces' affinities 0.3 and 0.4 eV off on average, and up to 0.9 and 1.2; the surface energy is untested."}, "notes": ["The cut breaks 3.5 Ba–S (3.41 Å) and 3.5 Ba–Te (3.49 Å) bonds per nm², for the two new faces together.", "The slab is bare and stoichiometric. A learned potential (PET-OMat) chose its cut and starting positions, from which r²SCAN+rVV10 relaxed it, with its middle held. A reconstruction may have been missed.", "The values leave out spin–orbit coupling.", "The remaining notes are on the crystal's structure and ground state.", "The gap in r²SCAN+rVV10 is typically 20 to 30% too narrow, by our tests."], "values": {"surface_energy_J_per_m2": 0.32, "ionisation_energy_eV": 5.94, "electron_affinity_eV": 3.93, "ionisation_energy_hse06_eV": 6.23, "electron_affinity_hse06_eV": 3.73, "gap_at_face_eV": 2.01, "tensile_surface_stress_averaged_over_directions_N_per_m": 0.6, "outer_atoms_move_out_from_slab_middle_A": {"Te": 0.22}}, "structure": {"cell": {"a": 6.949, "b": 11.672, "c": 11.505}, "sites": [["Ba", "4a", 0, 0, 0.25], ["In", "8l", 0.015, 0.2716, 0], ["Te", "8k", 0.25, 0.25, 0.3182], ["S", "8l", 0.2159, 0.0892, 0]], "relaxed_in": "r²SCAN+rVV10", "starting_structure": "a calculated one, made by putting other elements into a structure from the Materials Project or the Crystallography Open Database and relaxing it with the learned potential PET-OMat", "slab": {"atoms": 70, "thickness_A": 20.5, "surface_cell": {"a": 6.95, "b": 16.39, "gamma": 90.0}}}, "ground_state": {"method": "r²SCAN+rVV10", "program": "dft", "energy_above_hull_meV_per_atom": 46, "magnetic_order": "none"}, "run_times": {"this_property": ["The learned potential PET-OMat, first guess at the structure, which DFT may not use (14 atoms): 10 s on 4 vCPUs (Intel Xeon).", "The learned potential PET-OMat, screening and relaxations of candidate slabs, 3 runs (at most 128 atoms): from 42 s (1 face) to 7.0 min (12 faces) on 16 vCPUs (AMD EPYC), summing to 8.7 min.", "r²SCAN+rVV10 relaxation in a fixed cell, 6 runs (cell with vacuum): from 20 s (28 atoms, 6 k-points, 4 steps) to 51 s (56 atoms, 6 k-points, 5 steps) on 16 vCPUs (AMD EPYC), summing to 3.2 min.", "r²SCAN+rVV10 single point, 9 runs: from 8 s (28 atoms, 18 k-points) to 61 s (70 atoms, 6 k-points, cell with vacuum) on 16 vCPUs, summing to 4.0 min.", "r²SCAN+rVV10 single point, 4 runs: from 15 s (14 atoms, 36 k-points) to 39 s (28 atoms, 4 k-points, cell with vacuum) on 4 vCPUs (AMD EPYC), summing to 91 s.", "r²SCAN+rVV10 single point with band energies, 3 runs (6 k-points, cell with vacuum): from 44 s (42 atoms, bands at 17 k-points) to 1.7 min (70 atoms, bands at 14 k-points) on 16 vCPUs (AMD EPYC), summing to 3.9 min.", "r²SCAN+rVV10 single point with band energies, 2 runs (14 atoms, bands at 1 k-point): 10 s (18 k-points) and 12 s (24 k-points) on 4 vCPUs (AMD EPYC).", "HSE06 single point with band energies (14 atoms, 24 k-points, bands at 2 k-points): 35 s on 16 vCPUs (Intel Xeon).", "HSE06 single point, 3 runs (cell with vacuum): from 35 s (28 atoms, 4 k-points) to 60 s (42 atoms, 2 k-points) on 16 vCPUs (AMD EPYC), summing to 2.4 min.", "Together these used 6.2 vCPU-hours.", "These runs were for 3 cuts of its faces together."]}}